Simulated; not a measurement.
{"material": "TiN(001) on Pd₂Si(11−21) (Fe₂P structure)", "family": "metal films on silicides and a germanide", "design": {"metal": "TiN(001)", "substrate": "Pd2Si(11-21)"}, "interface": "TiN(001) on Pd₂Si(11−21) (Fe₂P structure)", "metal_structure": "rock salt", "model": "A clean film on a clean face, at 0 K. It is strained to a common cell with at least six of its atoms to a layer, and never to a smaller one or a multiple of that, even where the two lattices match, so it usually meets the face at many different sites. The work of adhesion is the work to part them, or twice the metal's surface energy if that is less. The contact angle follows from it by the Young–Dupré equation.", "method": "r²SCAN+rVV10 with PAW at 450 eV, in the DFT code. The learned potential PET-MAD searched for the face's reconstruction and the film's placing, and DFT relaxed the lowest that it found, with the ceramic's lower half held and the film's outer layers rigid. There is no dipole correction. Each material's crystal and surface energy, and an insulator's band edges, were calculated once beforehand, and aren't among this design's timed runs.", "check_against_measurements": {"summary": "No measurement of wetting was found for these crystals, so the values are unchecked. On insulating oxides and halides, the same method's changes were 0.73 J/m² off, against 0.84 for predicting none.", "properties": {}}, "warnings": ["The film is perfectly ordered, and none of its elements is let gather at a face. Its contact angle is only formal."], "work_of_adhesion_J_per_m2": 1.86, "work_to_part_J_per_m2": 1.86, "work_to_part_before_sides_relax_J_per_m2": 2.49, "work_to_part_by_PET_MAD_J_per_m2": 1.18, "given_back_as_sides_relax_J_per_m2": {"film": 0.45, "ceramic": 0.18}, "contact_angle_degrees": 88, "metal_surface_energy_J_per_m2": 1.78, "ceramic_surface_energy_mean_of_both_faces_J_per_m2": 1.76, "first_layer_above_highest_ceramic_atom_angstrom": 1.95, "first_layer_to_nearest_ceramic_atom": {"N–Si": {"least_angstrom": 1.86, "mean_angstrom": 3.08, "film_atoms": 12, "film_atoms_near_the_least": 2, "near_means_within_angstrom": 0.35}, "N–Pd": {"least_angstrom": 2.39, "mean_angstrom": 2.96, "film_atoms": 12, "film_atoms_near_the_least": 4, "near_means_within_angstrom": 0.35}, "Ti–Si": {"least_angstrom": 2.63, "mean_angstrom": 3.02, "film_atoms": 12, "film_atoms_near_the_least": 7, "near_means_within_angstrom": 0.35}, "Ti–Pd": {"least_angstrom": 2.67, "mean_angstrom": 2.94, "film_atoms": 12, "film_atoms_near_the_least": 8, "near_means_within_angstrom": 0.35}}, "in_the_top_angstrom_of_a_cell_of_the_bare_face": "3 Si and 6 Pd", "area_angstrom2": 106.2, "film_principal_strains": [0.0593, -0.0637], "angle_as_laid_between_film_shortest_in_plane_bond_and_face_shortest_repeat_degrees": 8.2, "k_mesh": [3, 2, 1], "crystals": ["Pd₂Si is indexed in P-62m, with a = 6.460 Å, c = 3.479 Å, as DFT relaxed it. It started from the Crystallography Open Database's entry 9017376, which PET-MAD relaxed first."], "structure_relaxed_by_PET_MAD": {"cell_angstrom": [[-6.143, -7.239, 0.0], [8.532, -7.239, 0.0], [0.0, 0.0, 27.773]], "elements": ["Si", "Si", "Pd", "Pd", "Pd", "Pd", "Pd", "Pd", "Pd", "Pd", "Pd", "Pd", "Pd", "Pd", "Si", "Si", "Si", "Si", "Si", "Si", "Pd", "Pd", "Pd", "Pd", "Pd", "Pd", "Pd", "Pd", "Pd", "Pd", "Pd", "Pd", "Si", "Si", "Si", "Si", "Si", "Si", "Pd", "Pd", "Pd", "Pd", "Pd", "Pd", "Pd", "Pd", "Pd", "Pd", "Pd", "Pd", "Si", "Si", "Si", "Si", "Si", "Si", "Pd", "Pd", "Pd", "Pd", "Pd", "Pd", "Pd", "Pd", "Pd", "Pd", "Pd", "Pd", "Si", "Si", "Si", "Si", "Ti", "Ti", "Ti", "Ti", "Ti", "Ti", "Ti", "Ti", "Ti", "Ti", "Ti", "Ti", "N", "N", "N", "N", "N", "N", "N", "N", "N", "N", "N", "N", "Ti", "Ti", "Ti", "Ti", "Ti", "Ti", "Ti", "Ti", "Ti", "Ti", "Ti", "Ti", "N", "N", "N", "N", "N", "N", "N", "N", "N", "N", "N", "N", "Ti", "Ti", "Ti", "Ti", "Ti", "Ti", "Ti", "Ti", "Ti", "Ti", "Ti", "Ti", "N", "N", "N", "N", "N", "N", "N", "N", "N", "N", "N", "N", "Ti", "Ti", "Ti", "Ti", "Ti", "Ti", "Ti", "Ti", "Ti", "Ti", "Ti", "Ti", "N", "N", "N", "N", "N", "N", "N", "N", "N", "N", "N", "N"], "positions_angstrom": [[-1.521, -1.811, 5.525], [-0.327, -9.05, 5.525], [-0.013, -0.024, 5.5], [1.182, -7.264, 5.5], [4.132, -12.404, 5.972], [2.937, -5.165, 5.972], [4.693, -9.538, 5.963], [-2.645, -9.538, 5.963], [-1.629, -4.176, 5.966], [-0.435, -11.416, 5.966], [-1.396, -6.992, 6.527], [5.941, -6.992, 6.527], [1.877, -9.752, 6.533], [0.682, -2.513, 6.533], [0.464, -5.203, 6.469], [1.658, -12.442, 6.469], [3.345, -7.63, 6.421], [-3.992, -7.63, 6.421], [-3.29, -3.886, 7.716], [4.047, -3.886, 7.716], [-1.73, -2.042, 7.933], [-0.535, -9.281, 7.933], [2.422, -14.372, 8.315], [1.227, -7.132, 8.315], [2.915, -11.584, 8.343], [1.72, -4.345, 8.343], [-3.389, -6.259, 8.31], [3.948, -6.259, 8.31], [-1.059, -4.653, 8.727], [0.136, -11.892, 8.727], [4.114, -9.042, 8.727], [-3.224, -9.042, 8.727], [6.058, -7.273, 8.978], [-1.279, -7.273, 8.978], [0.37, -2.446, 8.978], [1.565, -9.686, 8.978], [-4.976, -5.856, 10.142], [2.35, -5.856, 10.179], [-3.394, -3.996, 10.244], [3.93, -4.005, 10.184], [-1.607, -1.94, 10.833], [-0.416, -9.165, 10.784], [0.02, -6.348, 10.783], [7.389, -6.377, 10.711], [2.273, -8.232, 10.737], [1.052, -0.983, 10.694], [2.323, -11.061, 11.036], [1.17, -3.793, 11.083], [-2.766, -6.718, 11.01], [4.605, -6.663, 11.048], [4.434, -9.166, 11.41], [-2.91, -9.226, 11.301], [-1.293, -4.412, 11.507], [-0.126, -11.636, 11.324], [-0.522, -0.645, 12.655], [0.706, -7.871, 12.66], [-5.048, -6.031, 12.68], [2.339, -5.999, 12.747], [5.2, -10.986, 13.077], [4.037, -3.814, 13.019], [5.658, -8.222, 13.319], [-1.613, -8.224, 13.229], [-0.6, -3.012, 13.364], [0.578, -10.172, 13.296], [2.958, -8.685, 13.401], [-4.373, -8.892, 13.24], [-0.316, -5.741, 13.488], [0.595, -12.97, 13.264], [2.781, -11.129, 13.424], [1.757, -3.984, 13.956], [-2.736, -6.084, 13.365], [4.402, -6.094, 13.956], [6.591, -18.172, 15.867], [4.386, -16.386, 15.961], [2.227, -14.672, 15.947], [8.721, -20.057, 15.981], [8.538, -15.868, 15.933], [6.428, -14.047, 15.915], [4.279, -12.245, 15.8], [10.683, -17.647, 15.927], [4.377, -20.781, 15.894], [2.231, -18.868, 15.988], [0.178, -17.077, 15.953], [6.609, -22.584, 15.971], [4.387, -18.574, 15.799], [2.262, -16.766, 15.986], [0.151, -14.972, 15.993], [6.565, -20.405, 15.794], [6.471, -16.14, 15.93], [4.313, -14.352, 15.973], [2.195, -12.561, 15.992], [8.61, -17.954, 15.938], [8.498, -13.758, 15.946], [6.363, -11.926, 16.017], [4.257, -10.135, 16.017], [10.635, -15.569, 15.933], [6.539, -20.377, 17.983], [4.422, -18.582, 17.98], [2.285, -16.772, 18.059], [0.139, -14.954, 18.06], [8.588, -17.967, 18.063], [6.463, -16.166, 18.058], [4.331, -14.346, 18.044], [2.204, -12.537, 18.05], [10.638, -15.554, 18.054], [8.512, -13.753, 18.058], [6.361, -11.951, 18.061], [4.234, -10.14, 18.062], [6.502, -18.277, 17.974], [4.374, -16.468, 18.017], [2.238, -14.658, 18.02], [8.634, -20.082, 18.028], [8.55, -15.862, 18.008], [6.418, -14.053, 18.024], [4.283, -12.245, 18.006], [10.683, -17.67, 18.029], [4.461, -20.683, 17.975], [2.326, -18.882, 18.035], [0.19, -17.069, 18.034], [6.585, -22.494, 18.027], [6.504, -18.274, 20.161], [4.371, -16.464, 20.161], [2.238, -14.654, 20.161], [8.637, -20.084, 20.161], [8.552, -15.861, 20.161], [6.419, -14.051, 20.161], [4.286, -12.241, 20.161], [10.685, -17.67, 20.161], [4.457, -20.687, 20.161], [2.324, -18.877, 20.161], [0.191, -17.067, 20.161], [6.59, -22.497, 20.161], [4.414, -18.575, 20.161], [2.281, -16.766, 20.161], [0.148, -14.956, 20.161], [6.547, -20.385, 20.161], [6.461, -16.162, 20.161], [4.328, -14.352, 20.161], [2.195, -12.543, 20.161], [8.594, -17.972, 20.161], [8.509, -13.749, 20.161], [6.376, -11.939, 20.161], [4.243, -10.13, 20.161], [10.642, -15.559, 20.161], [6.547, -20.385, 22.274], [4.414, -18.575, 22.274], [2.281, -16.766, 22.274], [0.148, -14.956, 22.274], [8.594, -17.972, 22.274], [6.461, -16.162, 22.274], [4.328, -14.352, 22.274], [2.195, -12.543, 22.274], [10.642, -15.559, 22.274], [8.509, -13.749, 22.274], [6.376, -11.939, 22.274], [4.243, -10.13, 22.274], [6.504, -18.274, 22.274], [4.371, -16.464, 22.274], [2.238, -14.654, 22.274], [8.637, -20.084, 22.274], [8.552, -15.861, 22.274], [6.419, -14.051, 22.274], [4.286, -12.241, 22.274], [10.685, -17.67, 22.274], [4.457, -20.687, 22.274], [2.324, -18.877, 22.274], [0.191, -17.067, 22.274], [6.59, -22.497, 22.274]]}, "structure_relaxed_by_DFT": {"cell_angstrom": [[-6.143, -7.239, 0.0], [8.532, -7.239, 0.0], [0.0, 0.0, 27.773]], "elements": ["Si", "Si", "Pd", "Pd", "Pd", "Pd", "Pd", "Pd", "Pd", "Pd", "Pd", "Pd", "Pd", "Pd", "Si", "Si", "Si", "Si", "Si", "Si", "Pd", "Pd", "Pd", "Pd", "Pd", "Pd", "Pd", "Pd", "Pd", "Pd", "Pd", "Pd", "Si", "Si", "Si", "Si", "Si", "Si", "Pd", "Pd", "Pd", "Pd", "Pd", "Pd", "Pd", "Pd", "Pd", "Pd", "Pd", "Pd", "Si", "Si", "Si", "Si", "Si", "Si", "Pd", "Pd", "Pd", "Pd", "Pd", "Pd", "Pd", "Pd", "Pd", "Pd", "Pd", "Pd", "Si", "Si", "Si", "Si", "Ti", "Ti", "Ti", "Ti", "Ti", "Ti", "Ti", "Ti", "Ti", "Ti", "Ti", "Ti", "N", "N", "N", "N", "N", "N", "N", "N", "N", "N", "N", "N", "Ti", "Ti", "Ti", "Ti", "Ti", "Ti", "Ti", "Ti", "Ti", "Ti", "Ti", "Ti", "N", "N", "N", "N", "N", "N", "N", "N", "N", "N", "N", "N", "Ti", "Ti", "Ti", "Ti", "Ti", "Ti", "Ti", "Ti", "Ti", "Ti", "Ti", "Ti", "N", "N", "N", "N", "N", "N", "N", "N", "N", "N", "N", "N", "Ti", "Ti", "Ti", "Ti", "Ti", "Ti", "Ti", "Ti", "Ti", "Ti", "Ti", "Ti", "N", "N", "N", "N", "N", "N", "N", "N", "N", "N", "N", "N"], "positions_angstrom": [[-1.521, -1.811, 5.525], [-0.327, -9.05, 5.525], [-0.013, -0.024, 5.5], [1.182, -7.264, 5.5], [4.132, -12.404, 5.972], [2.937, -5.165, 5.972], [4.693, -9.538, 5.963], [-2.645, -9.538, 5.963], [-1.629, -4.176, 5.966], [-0.435, -11.416, 5.966], [-1.396, -6.992, 6.527], [5.941, -6.992, 6.527], [1.877, -9.752, 6.533], [0.682, -2.513, 6.533], [0.464, -5.203, 6.469], [1.658, -12.442, 6.469], [3.345, -7.63, 6.421], [-3.992, -7.63, 6.421], [-3.29, -3.886, 7.716], [4.047, -3.886, 7.716], [-1.73, -2.042, 7.933], [-0.535, -9.281, 7.933], [2.422, -14.372, 8.315], [1.227, -7.132, 8.315], [2.915, -11.584, 8.343], [1.72, -4.345, 8.343], [-3.389, -6.259, 8.31], [3.948, -6.259, 8.31], [-1.059, -4.653, 8.727], [0.136, -11.892, 8.727], [4.114, -9.042, 8.727], [-3.224, -9.042, 8.727], [6.058, -7.273, 8.978], [-1.279, -7.273, 8.978], [0.37, -2.446, 8.978], [1.565, -9.686, 8.978], [-5.005, -5.858, 10.114], [2.325, -5.851, 10.17], [-3.421, -4.002, 10.248], [3.912, -4.012, 10.161], [-1.546, -2.018, 10.854], [-0.327, -9.275, 10.796], [0.019, -6.389, 10.801], [7.382, -6.425, 10.7], [2.298, -8.215, 10.709], [1.069, -0.973, 10.675], [2.202, -11.081, 11.017], [1.114, -3.799, 11.057], [-2.752, -6.712, 10.968], [4.61, -6.631, 11.058], [4.486, -9.127, 11.328], [-2.883, -9.205, 11.216], [-1.311, -4.462, 11.498], [-0.186, -11.709, 11.35], [-0.457, -0.674, 12.677], [0.742, -7.95, 12.647], [-4.984, -6.02, 12.594], [2.381, -6.036, 12.727], [5.134, -10.929, 13.066], [3.991, -3.753, 12.963], [5.664, -8.183, 13.246], [-1.642, -8.2, 13.123], [-0.61, -3.065, 13.327], [0.493, -10.217, 13.4], [2.972, -8.823, 13.307], [-4.361, -8.956, 13.174], [-0.238, -5.822, 13.539], [0.739, -12.988, 13.241], [2.716, -11.205, 13.397], [1.731, -4.011, 13.876], [-2.654, -5.981, 13.29], [4.483, -6.026, 13.842], [6.613, -18.122, 15.739], [4.41, -16.351, 15.832], [2.234, -14.656, 15.809], [8.739, -20.02, 15.867], [8.557, -15.829, 15.787], [6.438, -14.027, 15.802], [4.301, -12.22, 15.736], [10.709, -17.611, 15.83], [4.387, -20.774, 15.758], [2.222, -18.836, 15.884], [0.189, -17.038, 15.799], [6.617, -22.571, 15.826], [4.4, -18.56, 15.709], [2.278, -16.732, 15.898], [0.174, -14.941, 15.896], [6.586, -20.37, 15.682], [6.48, -16.114, 15.826], [4.319, -14.336, 15.862], [2.205, -12.547, 15.901], [8.62, -17.936, 15.83], [8.518, -13.711, 15.83], [6.379, -11.896, 15.924], [4.27, -10.112, 15.924], [10.669, -15.531, 15.82], [6.547, -20.343, 17.844], [4.448, -18.564, 17.855], [2.307, -16.747, 17.938], [0.145, -14.92, 17.933], [8.61, -17.943, 17.946], [6.47, -16.131, 17.94], [4.341, -14.315, 17.93], [2.226, -12.512, 17.929], [10.661, -15.527, 17.94], [8.52, -13.722, 17.942], [6.363, -11.927, 17.946], [4.254, -10.121, 17.947], [6.523, -18.241, 17.854], [4.387, -16.44, 17.895], [2.244, -14.638, 17.9], [8.65, -20.053, 17.912], [8.563, -15.835, 17.88], [6.429, -14.028, 17.907], [4.296, -12.219, 17.892], [10.695, -17.644, 17.917], [4.468, -20.663, 17.857], [2.335, -18.852, 17.914], [0.208, -17.033, 17.902], [6.602, -22.469, 17.892], [6.516, -18.25, 20.035], [4.382, -16.44, 20.035], [2.25, -14.63, 20.035], [8.648, -20.059, 20.035], [8.563, -15.836, 20.035], [6.43, -14.026, 20.035], [4.297, -12.217, 20.035], [10.696, -17.646, 20.035], [4.468, -20.663, 20.035], [2.335, -18.853, 20.035], [0.202, -17.043, 20.035], [6.601, -22.472, 20.035], [4.425, -18.551, 20.035], [2.292, -16.741, 20.035], [0.159, -14.931, 20.035], [6.558, -20.361, 20.035], [6.473, -16.138, 20.035], [4.34, -14.328, 20.035], [2.207, -12.518, 20.035], [8.606, -17.948, 20.035], [8.52, -13.725, 20.035], [6.387, -11.915, 20.035], [4.254, -10.105, 20.035], [10.653, -15.535, 20.035], [6.558, -20.361, 22.148], [4.425, -18.551, 22.148], [2.292, -16.741, 22.148], [0.159, -14.931, 22.148], [8.606, -17.948, 22.148], [6.473, -16.138, 22.148], [4.34, -14.328, 22.148], [2.207, -12.518, 22.148], [10.653, -15.535, 22.148], [8.52, -13.725, 22.148], [6.387, -11.915, 22.148], [4.254, -10.105, 22.148], [6.516, -18.25, 22.148], [4.382, -16.44, 22.148], [2.25, -14.63, 22.148], [8.648, -20.059, 22.148], [8.563, -15.836, 22.148], [6.43, -14.026, 22.148], [4.297, -12.217, 22.148], [10.696, -17.646, 22.148], [4.468, -20.663, 22.148], [2.335, -18.853, 22.148], [0.202, -17.043, 22.148], [6.601, -22.472, 22.148]]}, "notes_on_the_results": {"warnings": ["The ceramic's top, from which the height is taken, is at its highest Si, and 0.38 Å above the bare face's. Of the atoms in its outer 1 Å, 2 of 6 Si have risen by 0.39 to 0.50 Å, 5 of 12 Pd have risen by 0.13 to 0.24 Å, 1 of 6 Si has sunk by 0.11 Å and 2 of 12 Pd have sunk by 0.11 to 0.15 Å. The rest have kept their heights within 0.1 Å."]}, "run_times": ["search of a film's placings with PET-MAD (168 atoms): 115 s on 16 vCPUs (AMD EPYC).", "r²SCAN+rVV10 relaxation of a slab, 5 runs (72 to 168 atoms): 42 to 421 s each on 16 vCPUs (AMD EPYC, Intel Xeon)."]}